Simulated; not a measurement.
{"formula": "LaBiCu2O2Se2", "space_group": "P4mm", "property": "point defect", "of": {"defect": "interstitial H"}, "method": {"name": "HSE06 supercell at one k-point, with the atoms held where r²SCAN left them after a search in PBEsol, and corrected for its size", "program": "VASP 6.6.1, with our DFT code for the band gap and the permittivities, and pydefect 0.10.1 for the correction", "known_error": "Hydrogen's levels were 0.09 eV from measured ones on average in eight semiconductors."}, "notes": ["Only its likeliest places were calculated, so a lower one may have been missed. Only the nearest neighbours are listed, so longer bonds may be left out.", "A shallow level's depth isn't the hybrid's own, since the model takes its mass and permittivity from the study in r²SCAN.", "The remaining notes are on the crystal's structure and ground state.", "r²SCAN binds monovalent Cu in oxides too weakly against divalent Cu and the metal, by about 0.1 eV for each Cu atom in our test against measurement. So it makes Cu₂O unstable against CuO and Cu, though the real one is stable.", "The ground state's two gaps alone don't show whether spin–orbit coupling has inverted the bands.", "r²SCAN puts Cu's and Ag's filled d levels too high, so such a compound's gap is typically 0.6 to 1.1 eV too narrow, and can close.", "With spin–orbit coupling a gap in r²SCAN is usually too narrow, unless the bands are inverted, so it needn't be nearer the real one than the gap without."], "caution": "Some of these results are doubtful; see the notes after them.", "values": {"host_band_gap_eV": 1.01, "stable_charges": [1, 0], "transition_levels": [{"charges": "+1/0", "above_valence_band_eV": 1.01, "below_conduction_band_eV": 0.0, "kind": "shallow donor"}]}, "structure": {"cell": {"a": 3.994, "c": 8.902}, "sites": [["La", "1a", 0, 0, 0], ["Bi", "1b", 0.5, 0.5, 0.2795], ["Cu", "2c", 0.5, 0, 0.6483], ["O", "2c", 0.5, 0, 0.1498], ["Se", "1a", 0, 0, 0.4843], ["Se", "1b", 0.5, 0.5, 0.8223]], "relaxed_in": "r²SCAN", "starting_structure": "a calculated one from the Open Quantum Materials Database"}, "ground_state": {"method": "r²SCAN", "program": "our DFT code", "energy_above_hull_meV_per_atom": 8, "magnetic_order": "none"}, "notes_on_the_results": {"notes": ["Charges from +1 to −1 were calculated, in a supercell of 64 atoms whose images lie 11.3 Å apart. There, at one mean-value k-point, away from Γ, VASP relaxed twelve defect structures with PBEsol, and then, with r²SCAN, the best at each charge that the defect held. A relaxation stops, often at its first step in the second functional, once it is predicted to gain under 4 meV more in the first or 8 meV in the second, and that gain is counted. One that runs out of steps may have up to 50 meV left. The size correction (after Kumagai and Oba) uses a static permittivity of 23 to 63 by axis, from our DFT code's perturbation theory with r²SCAN. That functional gives this crystal a direct gap of only 0.48 eV, so the permittivity is a rough one, from a coarse k-mesh that avoids the points of high symmetry.", "VASP then ran HSE06 on four of the defect's structures and on the perfect cell, with the atoms held. Those are the states that were stable in r²SCAN or might become so, and the hybrid hasn't tested any other charge. The valence-band top is the perfect cell's highest level, moved by r²SCAN's step from its k-point to the true top, and the gap of 1.0 eV is HSE06's by our DFT code. These values leave out spin–orbit coupling, which narrows the ground state's gap by 0.22 eV.", "As the Fermi level rises through the gap, the defect's charge goes from +1 to 0. (+1/0) is shallow: no deeper state of its electron was found, and a hydrogen-like model with a calculated band mass of 0.2 free-electron masses binds it by under 0.01 eV. No negative state was found to be stable in the gap (though the crossing (+1/−1) lies only 0.27 eV inside the conduction band).", "Counting from the valence-band top, the study from r²SCAN's energies, in the same gap, has (+1/0) shallow, under 0.01 eV from the conduction-band bottom by a hydrogen-like model.", "At a charge of +1, it has 1 O at 0.97 Å.", "These further numbers aren't settled. Another state at a charge of 0 isn't counted, since some of the charge is in a band. If it is counted, then by HSE06's own states, at +1, 0 and −1, (+1/0) lies 0.60 eV inside the conduction band. The energy of so spread an electron depends on the cell. At its one k-point, the perfect crystal's lowest empty level lies 0.71 eV above the conduction-band bottom, and the electron gains up to 0.12 eV by exchange with itself."]}, "run_times": {"this_property": ["Our DFT code, r²SCAN single point, 2 runs (8 atoms): 7 s (64 k-points) and 7 s (294 k-points) on 4 vCPUs (AMD EPYC).", "Our DFT code, HSE06 single point with band energies (8 atoms, 147 k-points, bands at 1 k-point): 56 s on 16 vCPUs (AMD EPYC).", "Our DFT code, r²SCAN single point with band energies (8 atoms, 128 k-points, bands at 4 k-points): 9 s on 4 vCPUs (AMD EPYC).", "Our DFT code, r²SCAN DFPT permittivity and Born charges with their ground state (8 atoms, 64 k-points): 4.7 min on 4 vCPUs (AMD EPYC).", "Our DFT code, r²SCAN DFPT Γ-point phonons with their ground state (8 atoms, 64 k-points): 21 min on 4 vCPUs (AMD EPYC).", "pydefect, finite-size charge corrections, 14 runs: 2 to 3 s each on 4 vCPUs, summing to 29 s.", "Its runs, timed or not, include those on the perfect crystal, and the semilocal search for the defect's structures."]}}